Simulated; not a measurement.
{"title": "On bare monoclinic HfO₂(-111), one Hf atom takes 2 hfac", "sort": "removal by an acid", "process": "A model of a step in thermal atomic layer etching. Materials and reagents are varied systematically, so this pair needn't be a known or workable etch.", "surface": "bare monoclinic HfO₂(-111). The reacting atom is one of the top Hf atoms, chosen for its low coordination. It starts with 6 O as neighbours.", "notation": "Each energy is that of its equation's right side less the left, so it's negative where energy is released. What isn't in square brackets is a gas. hfac is hexafluoroacetylacetonate.", "series": [{"series": "On oxides, a metal atom takes 2 hfac", "what_changes": "the surface", "here": "bare monoclinic HfO₂(-111)"}, {"series": "On bare monoclinic HfO₂(-111), one Hf atom takes 2 of an anionic ligand", "what_changes": "the ligand", "here": "hfac"}, {"series": "On bare monoclinic HfO₂(-111), one Hf atom takes one hfac after another", "what_changes": "their number", "here": 2}], "method": {"slab": "The slab was cut from the bulk crystal, with 3 trilayers, of which the lowest is held. Its back is bare and relaxed. For this record DFT relaxed all but the 36 held atoms of the slab's 108 (Hf₃₆O₇₂), in a periodic cell of 11.87 by 12.09 Å at 114° (1.31 nm²) that is 27.5 Å high.", "dft": "Plane-wave PAW DFT in our DFT code, with a cutoff of 570 eV (around which the plane waves fade out), the Γ point alone, Gaussian smearing of 0.02 eV and a dipole correction. Each gas is one molecule in a box, at the same cutoff. Structures were converged on r²SCAN+rVV10's own forces, to 0.03 eV/Å unless a doubt says otherwise, by our optimiser, in which a learned potential only chooses the next point. Each energy is then a single point with a search for lower electronic states, magnetic ones included. The values in HSE06-D3(BJ), rev-vdW-DF2, RPBE and ωB97M-V are such single points on r²SCAN+rVV10's structures, and not those methods' own minima or saddles. RPBE has no dispersion term, so can put a state that dispersion binds, as it does a large adsorbed molecule, far too high.", "search": "Each changed surface was searched with the potential PET-MAD-S 1.6, learned from r²SCAN without spin, with D3(BJ) added, in 432 to 624 relaxations from random starts, short hot dynamics, ligands placed anew, hops of anions and hops of protons. Only forms in which every ligand is whole and bonded to the reacting atom, and no other metal atom has moved by over 1.6 Å, were counted. Those counts include a deeper search, from new starts and with more moves of anions, for the surface with 1 hfac on its Hf atom and 1 H on its O atoms and the surface with 2 hfac on its Hf atom and 2 H on its O atoms. Molecules' shapes and spins were searched with the learned potential OrbMol-v2. DFT relaxed the lowest one or few of each, and its own lowest is given. A lower form may exist."}, "known_errors": ["This sort missed our check against whether acetylacetone etches oxide powders continuously, a little or not at all, which tests only an order. Over 9 cases, the energy of an atom's whole removal from one flat face in r²SCAN+rVV10 put 7 of 20 like pairs (35%) in the measured order, where the mark was 75% and chance gives 50%. So these energies alone don't tell which oxides an acid etches. No other acid was tested. Split afterwards, 4 of 6 pairs of one valence were right, but only 3 of the other 14. The likely reason is that these energies lack the entropy of the gas that is used up, and so favour a metal that takes more ligands.", "A search with twice the effort and another seed led DFT to a form of one of the changed surfaces over 0.1 eV lower in 11 of 46 repeated cases (by up to 1.33 eV). Those repeats were made without any deeper search. On halides, slabs with 1.5 to 2.1 times the atoms changed 12 cases' energies by 0.076 eV on average (2.1% of their mean size), and by at most 0.22. VASP, on the same structures and where it found the same total moments, changed 26 cases' energies by 0.035 eV on average (1.3% of their mean size), and by at most 0.18. A finer k-mesh changed 24 cases' energies by 0.007 eV on average (0.2% of their mean size), and by at most 0.08.", "With two or more ligands on the atom, one search alone can miss a far lower form. ", "Molecules and crystals passed our check of the changes between like cases, against measured or tabulated enthalpies, which include the vibrations that these energies lack. r²SCAN+rVV10's mean errors, with their shares of the enthalpies' mean size, were 0.17 eV (5%) for 19 sublimations of halides, 0.10 eV (9%) for 13 gaseous dimers and adducts, 0.31 eV (33%) for 9 gas reactions that each exchange two to four F for Cl (half of it from InF₃ alone) and 0.33 eV (35%) for 4 reactions that form gaseous acetylacetonates. In the first two groups its values mostly lie above the enthalpies. On r²SCAN+rVV10's structures the four shares were 4, 8, 50 and 52% in HSE06-D3(BJ); 11, 10, 39 and 46% in rev-vdW-DF2; 43, 42, 41 and 53% in RPBE; 4, 5, 35 and 24% in ωB97M-V.", "Energies are electronic ones, extrapolated to no smearing, with no zero-point, thermal or entropy terms and no spin–orbit coupling. They hold for this slab and coverage, and the slab's size wasn't varied for this case.", "These are differences between minima. No barrier was calculated, nor any decomposition of the ligands, and each gas is the one written molecule, though some would condense or form larger ones."], "values": [{"quantity": "energy to take up the last ligand from its acid", "definition": "[the surface with 1 hfac on its Hf atom and 1 H on its O atoms] + Hhfac → [the surface with 2 hfac on its Hf atom and 2 H on its O atoms]", "eV": {"r²SCAN+rVV10": -2.45, "HSE06-D3(BJ)": -2.28, "rev-vdW-DF2": -1.97, "RPBE": -0.17, "ωB97M-V": -2.49}, "agreement": "The 4 methods with dispersion agree on the sign, and span 0.52 eV, or 21% of r²SCAN+rVV10's value. RPBE, without dispersion, has the same sign as r²SCAN+rVV10."}], "notes": ["In the search for the surface with 2 hfac on its Hf atom and 2 H on its O atoms, the learned potential met a form 0.63 eV below its own lowest, in which a ligand was no longer bonded to the reacting atom, and which DFT didn't calculate. That form was passed over, so the state may be metastable.", "With 2 hfac, 1 of the surface's own O has changed site. That state's energy includes this, on which the methods can differ much."], "states": {"about": "All of these are r²SCAN+rVV10's, unless a key names another method. An atom's number is its place in the cell, and a bonded neighbour is any atom within about 1.3 times the sum of the covalent radii. A slab's gap and edges are those of the whole thin slab at its k-points, surface states and underside included, so they aren't the material's own. The dipole is the whole cell's, and is positive where its positive end is on top. Numbers differ from state to state. Positions are those of the reacting atom, its ligands and their bonded neighbours, or of the atoms around a vacancy, with the vacuum along +z.", "each": [{"state": "the starting surface", "formula": "Hf₃₆O₇₂", "bonded_neighbours_Å": {"Hf99": "O106 1.97, O75 1.99, O96 2.11, O78 2.24, O102 2.26, O105 2.26"}, "bonds_that_tie_it_to_the_surface_Å": {"Hf99": [1.97, 1.99, 2.11, 2.24, 2.26, 2.26]}, "bader_charges_e": {"Hf99": 2.69}, "gap_eV": {"r²SCAN+rVV10": 4.56, "HSE06-D3(BJ)": 5.67}, "band_edges_from_the_vacuum_eV": {"r²SCAN+rVV10": {"highest_filled": -6.86, "lowest_empty": -2.3}, "HSE06-D3(BJ)": {"highest_filled": -7.54, "lowest_empty": -1.87}}, "dipole_e_Å": 0.0}, {"state": "the surface with 1 hfac on its Hf atom and 1 H on its O atoms", "formula": "Hf₃₆C₅H₂O₇₄F₆", "other_starts_relaxed_by_dft_lie_higher_by_eV": [0.0, 0.24], "bonded_neighbours_Å": {"Hf99": "O75 2.06, O96 2.11, O78 2.15, O106 2.17, O122 2.18, O105 2.21, O102 2.22", "H109": "O106 0.96"}, "bonds_that_tie_it_to_the_surface_Å": {"Hf99": [2.06, 2.11, 2.15, 2.17, 2.21, 2.22]}, "ligands'_bonds_to_metal_atoms_Å": ["hfac: O110–Hf89 2.21, F114–Hf91 2.48, O122–Hf99 2.18"], "rise_from_its_starting_place_Å": 0.06, "bader_charges_e": {"Hf99": 2.77, "O110": -1.25, "O122": -1.24, "sum over the ligands": -0.82}, "gap_eV": {"r²SCAN+rVV10": 2.63, "HSE06-D3(BJ)": 3.69}, "dipole_e_Å": 0.3}, {"state": "the surface with 2 hfac on its Hf atom and 2 H on its O atoms", "formula": "Hf₃₆C₁₀H₄O₇₆F₁₂", "other_starts_relaxed_by_dft_lie_higher_by_eV": [0.04, 1.08], "bonded_neighbours_Å": {"Hf99": "O96 2.05, O75 2.06, O78 2.08, O102 2.18, O121 2.19, O105 2.22, O137 2.41", "H123": "O108 1.00", "H124": "O106 0.96"}, "bonds_that_tie_it_to_the_surface_Å": {"Hf99": [2.05, 2.06, 2.08, 2.18, 2.22]}, "ligands'_bonds_to_metal_atoms_Å": ["hfac: O109–Hf89 2.17, F113–Hf91 2.55, O121–Hf99 2.19", "hfac: O125–Hf88 2.18, O137–Hf82 2.27, O137–Hf99 2.41"], "rise_from_its_starting_place_Å": 0.01, "bader_charges_e": {"Hf99": 2.75, "O109": -1.24, "O121": -1.24, "O125": -1.23, "O137": -1.29, "sum over the ligands": -1.62}, "gap_eV": {"r²SCAN+rVV10": 2.24, "HSE06-D3(BJ)": 3.29}, "band_edges_from_the_vacuum_eV": {"r²SCAN+rVV10": {"highest_filled": -6.43, "lowest_empty": -4.19}, "HSE06-D3(BJ)": {"highest_filled": -7.13, "lowest_empty": -3.84}}, "dipole_e_Å": 0.31}, {"state": "Hhfac", "formula": "C₅H₂O₂F₆", "bonded_neighbours_Å": {"H1": "O14 1.01"}, "bader_charges_e": {"H1": 0.65, "O14": -1.16}}]}, "run_times": ["r²SCAN+rVV10 relaxation in our DFT code, with the learned potential PET-MAD choosing the steps, 7 runs (108 to 138 atoms): 40 to 111 s each on 16 vCPUs (AMD EPYC).", "r²SCAN+rVV10 single point in our DFT code, with a search for lower electronic states, 7 runs (108 to 138 atoms): 88 to 316 s each on 16 vCPUs (AMD EPYC).", "search for low forms with the learned potential PET-MAD and D3(BJ), 4 runs (111 to 138 atoms): 1,664 to 2,905 s each on 16 vCPUs (AMD EPYC, Intel Xeon).", "search for low forms with the learned potential PET-MAD and D3(BJ), 3 runs (108 to 138 atoms): 1,807 to 3,910 s each on 32 vCPUs (AMD EPYC).", "rev-vdW-DF2 single point in our DFT code, with a search for lower electronic states, 3 runs (108 to 138 atoms): 42 to 78 s each on 16 vCPUs (AMD EPYC).", "RPBE single point in our DFT code, with a search for lower electronic states, 3 runs (108 to 138 atoms): 43 to 55 s each on 16 vCPUs (AMD EPYC).", "HSE06-D3(BJ) single point in our DFT code, with a search for lower electronic states, 2 runs (108 to 123 atoms): 19 to 28 s each on one H200.", "ωB97M-V single point in our DFT code, with a search for lower electronic states, 2 runs (108 to 123 atoms): 45 to 50 s each on one H200.", "HSE06-D3(BJ) single point in our DFT code, with a search for lower electronic states (138 atoms): 571 s on 16 vCPUs (AMD EPYC).", "ωB97M-V single point in our DFT code, with a search for lower electronic states (138 atoms): 2,493 s on 16 vCPUs (Intel Xeon).", "search for a molecule's low forms with the learned potential OrbMol-v2 (15 atoms): 82 s on 8 vCPUs (AMD EPYC).", "r²SCAN+rVV10 relaxation of a molecule in our DFT code, with the learned potential OrbMol-v2 choosing the steps (15 atoms): 27 s on 16 vCPUs (AMD EPYC).", "r²SCAN+rVV10 single point of a molecule in our DFT code, with a search for lower electronic states (15 atoms): 29 s on 16 vCPUs (AMD EPYC).", "rev-vdW-DF2 single point of a molecule in our DFT code, with a search for lower electronic states (15 atoms): 20 s on 16 vCPUs (AMD EPYC).", "RPBE single point of a molecule in our DFT code, with a search for lower electronic states (15 atoms): 13 s on 16 vCPUs (AMD EPYC).", "HSE06-D3(BJ) single point of a molecule in our DFT code, with a search for lower electronic states (15 atoms): 19 s on one H200.", "ωB97M-V single point of a molecule in our DFT code, with a search for lower electronic states (15 atoms): 22 s on one H200."]}